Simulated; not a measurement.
{"formula": "BaCa2Mg", "space_group": "I4/mmm", "property": "electric field gradients and quadrupole couplings", "method": {"name": "r²SCAN", "program": "dft", "known_error": "In our tests on 74 crystals, 83 quadrupole couplings of various elements lay typically 10% from the measured ones, and within 25% four times in five, though small ones can be far off."}, "notes": ["The gradients are for atoms at rest. Vzz is the tensor's principal value of largest size. A coupling is the size of eQVzz/h, for the isotope's tabulated quadrupole moment Q (Stone, IAEA, INDC(NDS)-0833, 2021). A site's number counts its element's sites in the structure's order."], "caution": "Some of these results are doubtful; see the notes after them.", "values": {"sites": {"Ba": {"Vzz_1e21_V_per_m2": -0.41, "asymmetry": 0.0, "isotope": "137Ba", "quadrupole_coupling_size_MHz": 2.36, "highest_NQR_line_MHz": 1.18}, "Ca1": {"Vzz_1e21_V_per_m2": -0.11, "asymmetry": 0.61, "isotope": "43Ca", "quadrupole_coupling_size_MHz": 0.108, "highest_NQR_line_MHz": 0.022}, "Ca2": {"Vzz_1e21_V_per_m2": -0.4, "asymmetry": 0.0, "isotope": "43Ca", "quadrupole_coupling_size_MHz": 0.399, "highest_NQR_line_MHz": 0.085}, "Mg": {"Vzz_1e21_V_per_m2": 0.25, "asymmetry": 0.0, "Vzz_axis": "along c", "isotope": "25Mg", "quadrupole_coupling_size_MHz": 1.21, "highest_NQR_line_MHz": 0.363}}}, "structure": {"cell": {"a": 5.821, "c": 20.084}, "sites": [["Ba", "4e", 0, 0, 0.1445], ["Ca", "4c", 0, 0.5, 0], ["Ca", "4e", 0, 0, 0.3518], ["Mg", "4d", 0, 0.5, 0.25]], "relaxed_in": "r²SCAN", "starting_structure": "a calculated one from the Alexandria database"}, "ground_state": {"method": "r²SCAN", "program": "dft", "energy_above_hull_meV_per_atom": 41, "magnetic_order": "none"}, "notes_on_the_results": {"notes": ["At Ba, Ca1 and Ca2, a coarser mesh of k-points may change the gradient by up to a quarter, or by 0.04 × 10²¹ V/m² where it is small.", "The remaining notes are on the crystal's structure and ground state.", "Another structure of this formula, one from Alexandria in space group P4mm, lies 10 meV per atom below the crystal."]}, "run_times": {"this_property": ["r²SCAN single point with electric field gradients (8 atoms, 1,200 k-points): 19 s on 16 vCPUs (Intel Xeon).", "r²SCAN single point with electric field gradients (8 atoms, 576 k-points): 32 s on 4 vCPUs (Intel Xeon).", "Together these used 7.2 vCPU-minutes."]}}